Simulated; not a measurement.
{"formula": "C10H7Br3N2O", "space_group": "P-1", "property": "Bader charges", "method": {"name": "r²SCAN+rVV10, with Bader's analysis of the density", "program": "our DFT code", "known_error": "In our tests on over 100 crystals, our DFT code's and VASP's mean charges of an element differed by 0.01 e in the median, and by about 0.3 e at most, in perchlorates, where our DFT code's match a calculation with all the electrons."}, "notes": ["Sites are numbered by element in the order of the structure's list, and are given only where an element's atoms differ by 0.05 e or more.", "A Bader charge is not an oxidation state: in a salt it's usually smaller, and in an alloy it also counts how the atoms share the space.", "Our own script averages the atoms' charges, and gives any maximum of the density on a bond between two like atoms of a non-metal or metalloid to those atoms.", "The remaining notes are on the crystal's structure and ground state.", "In a crystal of molecules, the gap in r²SCAN+rVV10 was typically 35 to 45% narrower than by G₀W₀ in our tests."], "structure": {"cell": {"a": 7.353, "b": 7.694, "c": 10.259, "alpha": 100.14, "beta": 92.89, "gamma": 95.28}, "sites": [["C", "2i", 0.0332, 0.1695, 0.3677], ["C", "2i", 0.0704, 0.5166, 0.2623], ["C", "2i", 0.1054, 0.1838, 0.2365], ["C", "2i", 0.1217, 0.3478, 0.1908], ["C", "2i", 0.2175, 0.0396, 0.0489], ["C", "2i", 0.2403, 0.197, 0.9958], ["C", "2i", 0.2683, 0.8818, 0.9741], ["C", "2i", 0.3148, 0.2002, 0.8734], ["C", "2i", 0.3379, 0.8873, 0.8532], ["C", "2i", 0.3635, 0.0449, 0.8018], ["H", "2i", 0.0098, 0.9685, 0.6295], ["H", "2i", 0.0201, 0.4994, 0.6598], ["H", "2i", 0.015, 0.5957, 0.1949], ["H", "2i", 0.074, 0.7465, 0.6025], ["H", "2i", 0.2519, 0.7615, 0.0151], ["H", "2i", 0.3352, 0.3249, 0.8385], ["H", "2i", 0.4235, 0.0434, 0.7075], ["O", "2i", 0.2096, 0.4952, 0.0254], ["N", "2i", 0.15, 0.034, 0.1686], ["N", "2i", 0.1895, 0.3523, 0.0702], ["Br", "2i", 0.2324, 0.2416, 0.5095], ["Br", "2i", 0.2882, 0.671, 0.3564], ["Br", "2i", 0.4051, 0.6764, 0.7499]], "relaxed_in": "r²SCAN+rVV10", "starting_structure": "a measured one from the Crystallography Open Database"}, "values": {"mean_charges_e": {"C": 0.2, "H": 0.12, "O": -0.55, "N": -0.92, "Br": -0.13}, "charges_of_unlike_sites_e": {"C1": -0.03, "C2": 0.0, "C3": 0.68, "C4": 0.45, "C5": 0.56, "C6": 0.35, "C7": 0.02, "C8": 0.02, "C9": -0.13, "C10": 0.02, "H1": 0.12, "H2": 0.09, "H3": 0.14, "H4": 0.1, "H5": 0.16, "H6": 0.12, "H7": 0.1, "N1": -1.25, "N2": -0.59, "Br1": -0.16, "Br2": -0.16, "Br3": -0.06}, "mean_basin_volumes_Å3": {"C": 9.1, "H": 5.9, "O": 16.1, "N": 12.8, "Br": 35.9}}, "ground_state": {"method": "r²SCAN+rVV10", "program": "our DFT code", "energy_above_hull_meV_per_atom": 366, "magnetic_order": "none"}, "run_times": {"this_property": ["Our DFT code, r²SCAN+rVV10 single point with Bader charges (46 atoms, 72 k-points): 37 s on 16 vCPUs (Intel Xeon)."]}}